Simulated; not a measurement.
{"formula": "C6H5OF", "space_group": "P2_1", "property": "orbital make-up of the electronic states", "method": {"name": "r²SCAN+rVV10, with Löwdin's projections of the states", "program": "our DFT code", "known_error": "In our tests on 61 crystals, our DFT code and VASP agreed within 0.05 eV on a centre and 1 point on a share nine times in ten, but another choice of orbitals often changes a share by 10 to 60% of itself, and typically moves a centre by 0.1 eV, or by 0.3 for an early metal's d and 0.7 for a metal's p."}, "notes": ["Our DFT code projects the states on free atoms' orbitals, made orthogonal by Löwdin's method, and our own script averages over energy, so counts and shares are approximate.", "A shell's centre is the mean energy of the middle 80% of its filled states, over all its element's atoms, and its marks are the means around their 10% and 90% points. Its count includes its share of the bonds, so a formally empty shell has one too.", "What a shell has below the lowest energy that is counted, as in the 2s bands of N, O and F, is left out, so its count can be short.", "Energies are from the valence-band top, and states are counted down to −12 eV. A shell may have gaps between its marks, so its centre is a mean and needn't be a level. Weight in a distant band can pull a mark far out, and the centre too.", "The shares of the highest filled and the lowest empty state are means over any states that are degenerate with them. Those within 0.3 eV can differ, since a flatter band nearby can outweigh that state.", "The rest of the states lies in shells that aren't named, such as most elements' outer s, or in no orbital, as between the atoms.", "The remaining notes are on the crystal's structure and ground state.", "In a crystal of molecules, the gap in r²SCAN+rVV10 was typically 35 to 45% narrower than by G₀W₀ in our tests."], "values": {"filled_shells": {"C 2p": {"electrons_per_atom": 2.7, "centre_eV": -4.7, "lower_mark_eV": -9.4, "upper_mark_eV": -0.5}, "H 1s": {"electrons_per_atom": 0.6, "centre_eV": -6.01, "lower_mark_eV": -9.9, "upper_mark_eV": -3.3}, "O 2p": {"electrons_per_atom": 4.7, "centre_eV": -5.13, "lower_mark_eV": -9.6, "upper_mark_eV": -1.6}, "F 2p": {"electrons_per_atom": 5.3, "centre_eV": -5.79, "lower_mark_eV": -9.2, "upper_mark_eV": -2.9}}, "shares_within_0.3_eV_of_the_valence_band_top_percent": {"C 2p": 78, "O 2p": 18, "F 2p": 3, "the rest": 1}, "shares_within_0.3_eV_of_the_conduction_band_bottom_percent": {"C 2p": 88, "F 2p": 1, "H 1s": 1, "O 2p": 1, "the rest": 8}, "shares_of_the_highest_filled_state_percent": {"C 2p": 75, "O 2p": 23, "F 2p": 2, "the rest": 1}, "shares_of_the_lowest_empty_state_percent": {"C 2p": 88, "O 2p": 2, "F 2p": 1, "H 1s": 1, "the rest": 9}}, "structure": {"cell": {"a": 5.565, "b": 4.995, "c": 8.952, "beta": 106.48}, "sites": [["C", "2a", 0.0375, 0, 0.3484], ["C", "2a", 0.0994, 0.8705, 0.8939], ["C", "2a", 0.1387, 0.3817, 0.2102], ["C", "2a", 0.197, 0.4969, 0.7587], ["C", "2a", 0.2061, 0.1958, 0.3308], ["C", "2a", 0.2717, 0.6773, 0.8801], ["H", "2a", 0.0859, 0.8555, 0.4426], ["H", "2a", 0.1493, 1.0133, 0.9889], ["H", "2a", 0.2735, 0.5303, 0.1981], ["H", "2a", 0.4573, 0.666, 0.9609], ["H", "2a", 0.4801, 0.0471, 0.4918], ["O", "2a", 0.4408, 0.2135, 0.4315], ["F", "2a", 0.361, 0.3063, 0.7434]], "relaxed_in": "r²SCAN+rVV10", "starting_structure": "a measured one from the Crystallography Open Database"}, "ground_state": {"method": "r²SCAN+rVV10", "program": "our DFT code", "energy_above_hull_meV_per_atom": 235, "magnetic_order": "none"}, "notes_on_the_results": {"notes": ["The remaining notes are on the crystal's structure and ground state.", "Its volume ends 6% smaller than in the measured structure from which it began. The calculation leaves out thermal and zero-point expansion."]}, "run_times": {"this_property": ["Our DFT code, r²SCAN+rVV10 single point with density of states (26 atoms, 75 k-points, 847-point k-mesh for the density of states): 42 s on 16 vCPUs (AMD EPYC)."]}}